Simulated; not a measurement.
{"formula": "Cd0.743Mg0.257Se", "space_group": "F-43m", "property": "random alloy", "of": {"alloy": "Cd1-xMgxSe", "x": 0.257}, "method": {"name": "r²SCAN+rVV10 on a special quasirandom cell of 70 atoms, at 0 K and without the entropy of mixing; the gap is HSE06's without spin–orbit coupling, self-consistent on one k-point, plus what a dense mesh adds in the end members, and with degenerate band edges averaged", "program": "The DFT code, and icet 4.0 for the arrangement", "known_error": "In our tests on 14 alloys of tetrahedral semiconductors, the gap (with spin–orbit coupling, where that was calculated) was on average 0.2 eV narrower than the measured one (mostly at low temperature); outside the nitrides the bowing was on average 0.1 eV off, and usually too small; and six alloys' interaction parameters lay on average 0.03 eV from those fitted to phase diagrams, usually above."}, "notes": ["The gap with spin–orbit coupling is HSE06's, less the 0.12 eV that the coupling takes from the end members' gaps in r²SCAN+rVV10, in proportion.", "Among measured and predicted phases the hull is of CdSe (P6_3mc) and MgSe (Fm-3m), and lies 6 meV per atom below the end members in this structure, from which the mixing energy is taken.", "The distances are means over each shared site's 4 nearest atoms.", "The formation energy is relative to hcp Cd, hcp Mg and trigonal Se.", "Our list of phases has no other structure of this formula, so none was compared."], "structure": {"cell": {"a": 6.055}, "sites": [[{"Cd": 0.743, "Mg": 0.257}, "4a", 0, 0, 0], ["Se", "4c", 0.25, 0.25, 0.25]], "relaxed_in": "r²SCAN+rVV10", "starting_structure": "one between the relaxed CdSe and MgSe, both begun in the structure of CdSe, which is a calculated one from the Materials Project"}, "values": {"band_gap_eV": 2.0, "band_gap_with_spin_orbit_eV": 1.88, "gap_type": "direct", "valence_top_at": "Γ", "conduction_bottom_at": "Γ", "bowing_at_this_x_eV": 0.39, "end_members_gaps_in_this_structure_eV": {"CdSe": 1.52, "MgSe": 3.67}, "mixing_energy_meV_per_atom": 1.6, "interaction_parameter_eV_per_shared_site": 0.016, "formation_energy_eV_per_atom": -0.911, "density_g_per_cm3": 5.05, "volume_Å3_per_atom": 27.75, "volume_above_vegards_law_percent": -0.1, "mean_nearest_neighbour_distances_Å": {"Cd–Se": 2.64, "Mg–Se": 2.57}}, "ground_state": {"method": "r²SCAN+rVV10", "program": "dft", "energy_above_hull_meV_per_atom": 8}, "notes_on_the_results": {"notes": ["The structure is the supercell's average, in CdSe's symmetry, and the atoms lie up to 0.11 Å from its sites. A learned potential took the relaxation's first steps, and DFT finished it."]}, "run_times": {"this_property": ["r²SCAN+rVV10 single point, 6 runs (2 atoms): from 3 s (9×9×9 k-mesh) to 6 s (280 k-points) on 4 vCPUs, summing to 28 s.", "r²SCAN+rVV10 relaxation, 2 runs (2 atoms, 4 steps): 5 s (7×7×7 k-mesh) and 5 s (6×6×6 k-mesh) on 4 vCPUs.", "r²SCAN+rVV10 relaxation (70 atoms, 2×2×2 k-mesh, 4 steps): 1.8 min on 16 vCPUs (AMD EPYC).", "r²SCAN+rVV10 single point with band energies, 6 runs (2 atoms): from 4 s (6×6×6 k-mesh, bands at 45 k-points) to 5 s (35 k-points, bands at 3 k-points) on 4 vCPUs, summing to 26 s.", "r²SCAN+rVV10 single point with band energies (70 atoms, 1 k-point, bands at 1 k-point): 22 s on 16 vCPUs (AMD EPYC).", "The learned potential PET-MAD, first guess at the structure, which DFT may not use (2 atoms): 12 s on 4 vCPUs (AMD EPYC).", "The learned potential PET-MAD, relaxations of the shaken end members, with the choice of their supercell (70 atoms): 40 s on 4 vCPUs (AMD EPYC).", "HSE06 single point with band energies, 4 runs (2 atoms, bands at 3 k-points): from 5 s (35 k-points) to 7 s (5×5×5 k-mesh) on 16 vCPUs (AMD EPYC), summing to 25 s.", "icet and the learned potential PET-MAD, search for a special quasirandom structure, and its relaxation to start DFT from (70 atoms): 30 s on 4 vCPUs (AMD EPYC).", "r²SCAN+rVV10+SOC single point with band energies, 2 runs (2 atoms, 35 k-points, bands at 3 k-points): 5 to 6 s each on 4 vCPUs (AMD EPYC).", "HSE06 single point with unfolded bands (70 atoms, 1 k-point, bands at 1 k-point): 9.4 min on 32 vCPUs (AMD EPYC).", "Together these used 5.9 vCPU-hours.", "Its runs, timed or not, include those on its pure end members."]}}